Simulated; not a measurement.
{"material": "bilayer MgIn₂Se₄", "family": "van der Waals bilayers", "design": {"layer": "MgIn2Se4"}, "joint": "bilayer MgIn₂Se₄", "method": "Two layers in vacuum, at 0 K, with their atoms and lattice relaxed in r²SCAN+rVV10 (PAW, 500 eV, and 700 eV for the lattice). They are also pressed up to 1.2 Å closer and relaxed again, and the lower minimum is kept. Stiffnesses are those between the layers' centres of mass, with each plane of atoms free to move as a whole, and that for shear is the mean of two directions. The parted layers keep the joint's lattice. Where a crystal has two unlike gaps that alternate, only one is calculated. Band gaps are found on a k-mesh, where any spin–orbit shift is r²SCAN's, and any shift to HSE06 is interpolated from a mesh that may be coarser. Energies and forces have no spin–orbit coupling or dipole correction. No other stacking, magnetic order or charge-density wave is sought.", "check_against_measurements": {"summary": "Against the shear modes of few-layer graphene, hBN and 18 stacks of chalcogenides, measured by Raman scattering or pump and probe, the mean shear stiffness was 38% off in a change between two of them, and it met the check's bar only without Bi₂Te₃ (Zhao et al., 2014), which had been set aside beforehand. It was too low in every case, and by 26 to 62% in the tellurides, among them MnBi₂Te₄ (Bartram et al., 2022), the only magnet or ternary, and one crystal's softer direction was threefold off (Froehlicher et al., 2017). Against breathing modes the normal stiffness was too low in 17 of 20 crystals, and most of its error is from Bi₂Te₃ and MnBi₂Te₄, whose measurements others contradict. The gap was 0.15 Å wider on average than 26 bulk crystals' (Crystallography Open Database), or 0.08 Å without the four whose outermost atoms are pnictogens. The work of separation missed its bar, and at 0.19 J/m² off in a change did no better than predicting none.", "properties": {"shear stiffness": {"bar": "met", "least_change_taken_as_resolved": "40%"}, "normal stiffness": {"bar": "missed, with an error in a change of 76% on all 20 crystals, against a bar of 28%, and 104% for predicting no change", "least_change_taken_as_resolved": "80%"}, "gap between the layers": {"bar": "missed, with an error in a change of 0.33 Å, against a bar of 0.15, and 0.64 for predicting no change", "least_change_taken_as_resolved": "0.35 Å"}}, "failed": {"work of separation": "an error in a change of 0.19 J/m², against a bar of 0.10 and 0.19 for predicting no change"}}, "start": "The layers began as they lie in a library's structure of the crystal, which a learned potential had relaxed. The library doesn't list that structure as measured. Their gap began at 3.48 Å. Once relaxed, they were pressed 1.2 Å closer and relaxed again, which led to the same energy, within 0.002 J/m².", "spins": "The calculation has no spin polarisation.", "k_mesh": [15, 15], "values": {"normal_stiffness_GPa_per_nm": 39.8, "breathing_mode_per_cm": 18.3, "breathing_mode_share_of_rigid_motion": 0.99, "shear_stiffness_GPa_per_nm": 9.6, "shear_modes_per_cm": [8.8, 8.8], "gap_between_outermost_nuclei_angstrom": 3.142, "nearest_atoms": "Se–Se", "nearest_distance_angstrom": 3.92, "work_of_separation_J_per_m2": 0.252, "rigid_pull_angstrom_and_J_per_m2": [[-0.36, 0.0434], [-0.18, 0.009], [0.0, 0.0], [0.18, 0.0063], [0.36, 0.0212], [0.54, 0.0402], [0.72, 0.0605], [0.9, 0.0805], [1.08, 0.0992]], "one_layer_as_it_lies_in_the_joint": {"method": "HSE06 plus r²SCAN's spin–orbit shift", "band_gap_eV": 1.56}, "bilayer": {"method": "HSE06 plus r²SCAN's spin–orbit shift", "band_gap_eV": 1.36}}, "structure_before_relaxing": {"lattice_angstrom": [[4.1544, 0.0, 0.0], [-2.0772, 3.5978, 0.0], [0.0, 0.0, 37.8]], "symbols": ["Mg", "Se", "Se", "In", "In", "Se", "Se", "Mg", "Se", "Se", "In", "In", "Se", "Se"], "positions_angstrom": [[0.0, 0.0, 12.093], [0.0, 2.399, 10.768], [2.077, 1.199, 13.418], [0.0, 2.399, 8.231], [2.077, 1.199, 15.955], [0.0, 0.0, 7.024], [0.0, 0.0, 17.162], [2.077, 1.199, 25.707], [0.0, 0.0, 24.382], [0.0, 2.399, 27.032], [0.0, 0.0, 21.845], [0.0, 2.399, 29.569], [2.077, 1.199, 20.638], [2.077, 1.199, 30.776]], "layer": [0, 0, 0, 0, 0, 0, 0, 1, 1, 1, 1, 1, 1, 1]}, "structure": {"lattice_angstrom": [[4.063, 0.0, 0.0], [-2.0315, 3.5187, 0.0], [0.0, 0.0, 37.8]], "symbols": ["Mg", "Se", "Se", "In", "In", "Se", "Se", "Mg", "Se", "Se", "In", "In", "Se", "Se"], "positions_angstrom": [[0.0, 0.0, 12.261], [0.0, 2.346, 10.909], [2.032, 1.173, 13.614], [0.0, 2.346, 8.41], [2.032, 1.173, 16.113], [0.0, 0.0, 7.191], [0.0, 0.0, 17.329], [2.032, 1.173, 25.539], [0.0, 0.0, 24.186], [0.0, 2.346, 26.891], [0.0, 0.0, 21.687], [0.0, 2.346, 29.39], [2.032, 1.173, 20.471], [2.032, 1.173, 30.609]], "layer": [0, 0, 0, 0, 0, 0, 0, 1, 1, 1, 1, 1, 1, 1]}, "run_times": ["r²SCAN+rVV10 relaxation of the lattice in the DFT code, 2 runs (14 atoms): 166 to 181 s each on 16 vCPUs (Intel Xeon).", "r²SCAN+rVV10 relaxation, 3 runs (7 to 14 atoms): 23 to 29 s each on 16 vCPUs (AMD EPYC, Intel Xeon).", "r²SCAN+rVV10 single points, 9 runs (14 atoms): 124 to 768 s each on 16 vCPUs (AMD EPYC, Intel Xeon).", "r²SCAN+rVV10 band edges, 4 runs (7 to 14 atoms): 7 to 22 s each on 16 vCPUs (AMD EPYC, Intel Xeon).", "r²SCAN spin–orbit band edges (7 atoms): 78 s on 16 vCPUs (Intel Xeon).", "HSE06 band edges, 2 runs (7 to 14 atoms): 43 to 107 s each on 16 vCPUs (AMD EPYC, Intel Xeon).", "r²SCAN spin–orbit band edges (14 atoms): 39 s on 60 vCPUs (AMD EPYC)."]}